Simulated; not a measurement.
{"fragment": "MoO(C2H5)F3", "formula": "MoC2H5OF3", "face": "Mo(110)", "about": "Part of a network of reactions for the thermal atomic layer deposition of Mo on itself. The slab was cut from the crystal at rev-vdW-DF2's lattice (a = 3.149 Å), and is 6.7 Å thick, with its lowest 50% of atoms held. In rev-vdW-DF2's tests of this slab with Cl, CO and an adatom, a finer k-mesh than the energies' moved an energy of adsorption by up to 0.03 eV (1.5%), a wider cell (where the site was the same) by 0.02 eV (0.8%), and more held layers by 0.02 eV (0.9%), where the percentages are of those energies' mean size. ", "method": "Plane-wave PAW DFT. rev-vdW-DF2 made the structures and vibrations, from starts that learned potentials proposed, and r²SCAN+rVV10, optB88-vdW and RPBE are single points on those structures. optB88-vdW is close kin to rev-vdW-DF2, so their agreement shows little, and RPBE has no dispersion, so it binds large fragments too weakly. A star marks what is adsorbed. Each fragment is alone in its cell on a clean face, where a film that grows is crowded and rough. Energies are electronic, with no zero-point energy unless they say so. The slab is Mo64, with its lowest 32 atoms held, in a cell of 1.12 nm² by 25 Å, with a dipole correction. Its k-mesh is 2×2 shifted for structures and 3×3 for energies, which are extrapolated from a Gaussian smearing of 0.2 eV. Each energy had a search for lower electronic states. rev-vdW-DF2's also tested for a magnet, and the other methods have spin only where it found one. Free molecules and solids were relaxed in rev-vdW-DF2 too, in cells and meshes of their own, and each method has one cutoff for them and the slab. Atoms count as bonded within 1.22 times the sum of their covalent radii plus 0.1 Å, and hollows of different stacking aren't told apart. Wavenumbers are with the slab held still, so by the reduced mass the stretch of a bond to one of its atoms is too low, by up to about half where that atom is much the lighter.", "search": "The learned potential PET-MAD relaxed 112 starts, which were made by docking it at random sites. It then tried 96 changes to the lowest. Another learned potential relaxed 144 more starts. DFT relaxed 5 of the proposed structures.", "known_errors": ["Against 9 binding energies of H, O and small molecules on Ru, Rh and Ir, derived from measurements, the mean absolute error was 0.33 eV (29% of the mean size) in rev-vdW-DF2, 0.49 (43%) in r²SCAN+rVV10, 0.33 (29%) in optB88-vdW and 0.29 (25%) in RPBE. In rev-vdW-DF2, all of them were too strong. RPBE's error is mostly that of NH₃ and two alkanes, which it binds too weakly or not at all. In rev-vdW-DF2, 7 differences between them of over 0.2 eV (0.61 on average) were 25% off, and 100% had the right sign. So rev-vdW-DF2 missed our pass mark (0.2 eV and 25%, with differences under 50% off and 85% right in sign). Trends between faces are barely tested. No measured case had a halogen, a precursor or a large ligand, or was on Mo or a compound.", "In all 26 whole reactions that were checked against tabulated enthalpies (of metal halides, carbonyls and RuO₄), all four methods put the way from the gaseous precursor to the film too far uphill, by a mean 1.6 to 1.9 eV a molecule (47% to 57% of the mean size). Their spread doesn't show this error, and how it's shared among the steps is unknown.", "A random 75 early fragments were searched again, about three times as hard and from another seed. In rev-vdW-DF2 that found a state over 0.1 eV lower (3% of a mean formation energy) in 6 of them, by at most 0.8 eV. The larger ones among them had had about 50 to 65 starts on PET-MAD, where later ones have 112."], "first_starts_that_became_something_else_on_PET-MAD": {"MoO(C2H5)F2* + F*": 41, "MoO(C2H5)F* + 2 F*": 12, "Mo(C2H5)F3* + O*": 11, "Mo(C2H5)F2* + F* + O*": 6, "others": 1}, "formation_energy_eV": {"reaction": "Mo(solid) + 2 CH4(g) + 3 HF(g) + H2O(g) → MoO(C2H5)F3* + 4 H2(g)", "rev-vdW-DF2": -3.12, "r²SCAN+rVV10": -3.53, "optB88-vdW": -3.53, "RPBE": -1.04, "range": "2.49 eV, 89% of their mean size (0.41 eV without RPBE)", "signs": "agree"}, "in_rev-vdW-DF2": {"bonded": "Mo to 4 Mo; C to 1 Mo; H to 1 Mo; F to 1 Mo (×2); O to 3 Mo", "bonds_to_the_slab_Å": {"Mo1–Mo(s)": [2.59, 2.82, 2.83, 3.1], "C2–Mo(s)": [2.5], "H3–Mo(s)": [2.0], "F10–Mo(s)": [2.09], "F11–Mo(s)": [2.14], "O12–Mo(s)": [2.06, 2.07, 2.19]}, "own_bonds_Å": {"Mo1–C2": 2.19, "C2–H3": 1.17, "C2–C5": 1.52, "Mo1–F9": 1.89, "Mo1–F10": 2.15, "Mo1–F11": 2.02, "Mo1–O12": 2.13}, "bader_charge_e": -1.83, "bader_charges_e": {"Mo1": 1.56, "C2": -0.34, "C5": 0.04, "F9": -0.61, "F10": -0.69, "F11": -0.67, "O12": -1.09}, "work_function_eV": {"clean": 4.84, "with_it": 4.86}, "d_band_centre_of_the_bonded_atoms_when_clean_eV": -0.21, "largest_move_of_a_slab_atom_Å": 0.23, "wavenumbers_cm-1": "68 84 91 109 136 176 189 194 206 253 279 280 301 319 353 395 429 456 465 490 566 606 880 982 1012 1144 1237 1354 1393 1424 1426 2183 2896 2902 2955 2995", "poses_and_their_eV_above_it_on_the_structures_mesh": [["Mo to 4 Mo; C to 1 Mo; H to 1 Mo; F to 1 Mo (×2); O to 3 Mo", 0.0], ["Mo to 4 Mo; F to 1 Mo (×3); O to 3 Mo", 0.03], ["Mo to 4 Mo; F to 1 Mo (×3); O to 3 Mo", 0.08]], "structure_Å": "Mo1 0.00 0.00 2.15; C2 1.33 -1.65 2.71; H3 2.16 -2.07 2.00; H4 1.98 -1.03 3.36; C5 0.74 -2.84 3.44; H6 1.53 -3.49 3.85; H7 0.11 -3.46 2.79; H8 0.10 -2.51 4.28; F9 0.47 1.38 3.36; F10 -1.91 0.98 2.27; F11 -1.33 -1.51 2.20; O12 1.91 0.46 1.33; Mo(s) -1.24 -1.46 0.07; Mo(s) -2.10 1.18 0.20; Mo(s) 1.52 -1.39 0.23; Mo(s) 0.58 1.27 -0.03; Mo(s) 3.39 1.13 0.08"}, "doubts": ["Some of these results are doubtful; see the notes after them."], "notes_on_the_results": {"doubts": ["In DFT 1 of its 5 starts didn't stay whole, and the lowest of those became MoO(C2H5)F2* + F*, so this minimum may be a high and short-lived one, whose energy is no guide to how strongly the face binds it."]}, "run_times": ["a search for a fragment's poses with the learned potential PET-MAD (76 atoms): 891 s on 16 vCPUs (Intel Xeon).", "relaxations with a learned potential, and not DFT (76 atoms): 19 s on one shared H100.", "rev-vdW-DF2 relaxation of a slab, 6 runs (64 to 76 atoms): 29 to 469 s each on 16 vCPUs (AMD EPYC, Intel Xeon).", "rev-vdW-DF2 single point on a slab, with a search for lower electronic states, 4 runs (64 to 76 atoms): 20 to 1,312 s each on 16 vCPUs (AMD EPYC, Intel Xeon).", "r²SCAN+rVV10 single point on a slab, with a search for lower electronic states, 2 runs (64 to 76 atoms): 158 to 166 s each on 16 vCPUs (AMD EPYC).", "optB88-vdW single point on a slab, with a search for lower electronic states, 2 runs (64 to 76 atoms): 41 to 71 s each on 16 vCPUs (AMD EPYC).", "RPBE single point on a slab, with a search for lower electronic states, 2 runs (64 to 76 atoms): 45 to 58 s each on 16 vCPUs (AMD EPYC).", "rev-vdW-DF2 force constants of an adsorbate by finite differences in the DFT code, 2 runs (76 atoms): 512 to 1,541 s each on 16 vCPUs (AMD EPYC, Intel Xeon)."]}